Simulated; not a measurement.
{"formula": "C14H8Br2N2O2Re", "space_group": "P-1", "property": "effective masses", "method": {"name": "r²SCAN+rVV10 without spin–orbit coupling or phonons, as the bare bands' conductivity masses, averaged over each edge's carriers at 300 K", "program": "The DFT code and BoltzTraP2 26.3.1"}, "notes": ["A carrier's mass is the harmonic mean over directions.", "The distance to the next band is the least at one k-point, among the states within 0.1 eV of the edge.", "Spin–orbit coupling on its heavy atoms can change the masses markedly.", "The moments are held in their order, which a real crystal may have lost at 300 K. Another order, even of nearly the same energy, can halve or double a heavy mass.", "Values are capped at 50 mₑ. A heavier mass is only rough, and the interpolation's noise can make it far too light.", "Coordinates of k are in the reciprocal axes of the conventional cell.", "The remaining notes are on the crystal's structure and ground state.", "Without a U, the gap in r²SCAN+rVV10 of a compound with moments on an open d shell can be several times too narrow.", "The magnetic orders were compared without spin–orbit coupling, which is strong on Re, and can change which is lowest.", "r²SCAN+rVV10 can choose the wrong magnetic order, or give one to a crystal that really has none."], "caution": "Some of these results are doubtful; see the notes after them.", "values": {"electron_mass_mₑ": "over 50", "electron_masses_by_direction_mₑ": {"at 5° from the normal to the bc plane": "over 50", "at 8° from the normal to the ac plane": "over 50", "at 9° from c": "over 50"}, "electron_density_of_states_mass_mₑ": 17, "effective_density_of_conduction_states_at_300_K_per_cm3": 1.7e+21, "conduction_bottom_at": "Γ", "distance_to_the_next_conduction_band_of_its_spin_eV": 0.84, "hole_mass_mₑ": 19, "hole_masses_by_direction_mₑ": {"at 25° from the normal to the bc plane": 11, "along [1−1−1]": 18, "at 18° from [01−1]": "over 50"}, "hole_density_of_states_mass_mₑ": 9.8, "effective_density_of_valence_states_at_300_K_per_cm3": 7.7e+20, "valence_top_at": "zone-boundary point k = (0, 0, 0.5)", "distance_to_the_next_valence_band_of_its_spin_eV": 0.21}, "structure": {"cell": {"a": 6.621, "b": 9.219, "c": 12.529, "alpha": 109.37, "beta": 99.72, "gamma": 92.34}, "sites": [["N", "2i", 0.062, 0.0734, 0.3148], ["N", "2i", 0.3741, 0.041, 0.2034], ["H", "2i", 0.0671, 0.4552, 0.8135], ["H", "2i", 0.1129, 0.7896, 0.5784], ["H", "2i", 0.2134, 0.5148, 0.0787], ["H", "2i", 0.2579, 0.2792, 0.6699], ["H", "2i", 0.2811, 0.1164, 0.9572], ["H", "2i", 0.3176, 0.0091, 0.5615], ["H", "2i", 0.3816, 0.8651, 0.8437], ["H", "2i", 0.4852, 0.3602, 0.9743], ["Re", "2i", 0.2561, 0.2534, 0.2926], ["C", "2i", 0.0157, 0.2051, 0.7423], ["C", "2i", 0.0271, 0.6456, 0.1896], ["C", "2i", 0.086, 0.9075, 0.6233], ["C", "2i", 0.0999, 0.9266, 0.2578], ["C", "2i", 0.1268, 0.4348, 0.3649], ["C", "2i", 0.1687, 0.1811, 0.6747], ["C", "2i", 0.1833, 0.6292, 0.13], ["C", "2i", 0.2018, 0.0321, 0.6148], ["C", "2i", 0.2651, 0.9092, 0.1972], ["C", "2i", 0.3101, 0.7605, 0.134], ["C", "2i", 0.4117, 0.1143, 0.915], ["C", "2i", 0.4406, 0.3905, 0.2615], ["C", "2i", 0.4674, 0.9716, 0.8509], ["C", "2i", 0.4763, 0.7518, 0.0765], ["O", "2i", 0.0437, 0.5419, 0.4032], ["O", "2i", 0.4463, 0.5322, 0.7633], ["Br", "2i", 0.0015, 0.2102, 0.1064], ["Br", "2i", 0.4735, 0.2674, 0.4812]], "relaxed_in": "r²SCAN+rVV10", "starting_structure": "a measured one from the Crystallography Open Database"}, "ground_state": {"method": "r²SCAN+rVV10", "program": "dft", "energy_above_hull_meV_per_atom": 247, "magnetic_order": "antiferromagnetic", "kind_of_order_is_decided_in_this_method": false}, "notes_on_the_results": {"notes": ["The conduction band comes within 0.02 eV of its bottom at the zone-boundary point k = (0, 0, 0.5) too.", "Electrons, whose edge lies at Γ: 93 mₑ at 5° from the normal to the bc plane, 170 at 8° from the normal to the ac plane and 430 at 9° from c, with a harmonic mean of 160. Their band comes within 0.02 eV of that edge at the zone-boundary point k = (0, 0, 0.5), where the gap counts as direct. Their density-of-states mass, with all bands and valleys, is 16.9 mₑ. At the edge's own wavevector, the next band of its spin lies 1.05 eV higher. Among the states within 0.1 eV of the edge, that vertical distance falls to about 0.84 eV.", "Holes, whose edge lies at the zone-boundary point k = (0, 0, 0.5): 10.6 mₑ at 25° from the normal to the bc plane, 18.3 along [1−1−1] and 84 at 18° from [01−1], with a harmonic mean of 18.6. Their density-of-states mass, with all bands and valleys, is 9.80 mₑ. At the edge's own wavevector, the next band of its spin lies 0.26 eV lower. Among the states within 0.1 eV of the edge, that vertical distance falls to about 0.21 eV.", "The gap of these bands, 0.59 eV, is well under HSE06's, 1.40, so their edges may be other states than the real ones, or have other shapes.", "The remaining notes are on the crystal's structure and ground state.", "The magnetic order is undecided, since the lowest states are too close to rank with confidence.", "The gap depends on the order: in r²SCAN+rVV10 and on the same k-points, another state, with a net moment of 1.0 μB per formula unit, has a gap that is 0.13 eV narrower."], "on_the_method": {"known_error": "We have no test on magnets or on crystals of molecules or on bands as narrow as its electrons' and holes', whose masses depend strongly on the functional, and whose real carriers often hop as small polarons."}}, "run_times": {"this_property": ["r²SCAN+rVV10 single point with band energies, 5 runs (58 atoms, 60 k-points, spin-polarised): from 74 s (bands at 1 k-point) to 11 min (bands at 154 k-points) on 16 vCPUs, summing to 24 min.", "BoltzTraP2, band interpolation and Boltzmann transport (58 atoms, 8 bands, 161 irreducible k-points): 3 s on 4 vCPUs (Intel Xeon).", "Together these used 6.3 vCPU-hours."]}}